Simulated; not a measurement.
{"formula": "Y4CoCu3", "space_group": "Pmm2", "property": "magnetic moments under pressure", "method": {"name": "r²SCAN, from cells of slightly less and more volume with the shape and atoms relaxed, at 0 K", "program": "dft", "known_error": "In our tests of r²SCAN on three strongly magnetic metals, the net moment's fall with pressure was within 12% of the measured one in two of them, but three times too small in YFe₂, and in 29 crystals whose d ln m/d ln V was 1 or more, another meta-GGA found no magnetic order in half, and typically differed by a factor of two in the rest."}, "notes": ["The remaining notes are on the crystal's structure and ground state.", "r²SCAN puts the magnetic metals Cr, Fe and Co too low in energy beside many of their compounds, so one that has been made can seem unstable, most of all where that element is among its competing phases.", "r²SCAN can give a metal moments that are too large, or that the real one lacks, and can choose the wrong order."], "caution": "The crystal's structure or ground state is in some doubt; see the notes after the results.", "structure": {"cell": {"a": 3.726, "b": 4.435, "c": 10.272}, "sites": [["Y", "1a", 0, 0, 0], ["Y", "1b", 0, 0.5, 0.2871], ["Y", "1c", 0.5, 0, 0.5124], ["Y", "1d", 0.5, 0.5, 0.7854], ["Co", "1a", 0, 0, 0.7197], ["Cu", "1b", 0, 0.5, 0.5766], ["Cu", "1c", 0.5, 0, 0.2148], ["Cu", "1d", 0.5, 0.5, 0.0781]], "relaxed_in": "r²SCAN", "starting_structure": "a calculated one from the Alexandria database"}, "values": {"log_moment_slope_with_log_volume": 2.05, "hydrostatic_bulk_modulus_GPa": 68.2}, "ground_state": {"method": "r²SCAN", "program": "dft", "energy_above_hull_meV_per_atom": 28, "magnetic_order": "ferromagnetic", "kind_of_order_is_decided_in_this_method": false}, "notes_on_the_results": {"notes": ["With 2% less and more volume (steps of 0.02 in ln V), and the shape and atoms relaxed, in the same magnetic order, the pressure changes by +1.42 and −1.31 GPa, which is a bulk modulus of 68.2 GPa. Each 1% of volume changes a by 0.42%, b by 0.23% and c by 0.35%.", "The integral of the spin density's size, which is 0.34 μB per atom, changes by −4.23% when squeezed and by +3.98% when stretched, so d ln m/d ln V is 2.05. The net moment changes by −0.013 and +0.011 μB per formula unit.", "The remaining notes are on the crystal's structure and ground state.", "The magnetic order is undecided, since the lowest states are too close to rank with confidence."]}, "run_times": {"this_property": ["r²SCAN relaxation in a fixed cell, 8 runs (8 atoms, 528 k-points, spin-polarised): from 37 s (1 step) to 1.8 min (3 steps) on 16 vCPUs, summing to 9.3 min."]}}